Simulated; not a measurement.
{"material": "amorphous SiO₂/largely crystalline HfO₂ with an oxide layer of 75% Ba and 25% Ca", "family": "dipole layers between amorphous silica and largely crystalline hafnia", "design": {"dopant": "Ca", "codopant": "Ba", "share": 75}, "added_cations_1e14_per_cm2": {"Ba": 5.44, "Ca": 1.81}, "method": "Learned potentials made this structure. NEP89 quenched the two films, and PET-MAD relaxed them, and then, with every mass set to 25 u, melted the middle of the stack at 5000 K, held it at 3200 K for 4.5 ps, cooled it to 1400 K in 9 ps and then to 100 K, and relaxed it. r²SCAN at 500 eV (PAW, Γ point, dipole correction) then relaxed it for up to 12 steps, towards 0.12 eV/Å. Atoms tagged 0 stayed where the potentials put them, and those tagged 2 moved as one body. The undoped stacks' and crystalline oxides' values were calculated beforehand in the DFT code, with the same PAW files. A threshold shift is the vacuum step of a blank, which is the same stack with a layer of HfO₂, less this stack's.", "check_against_measurements": "This method missed its check: for six elements, differences between mean shifts were 0.32 V off, where 0.25 was allowed and predicting no change gives 0.44. That supports a large change's direction, and not its size. The other quantities are unchecked. No measured shift was compared for Ba. No measured shift was compared for Ca.", "limits": "There is no silicon channel, gate metal or fixed charge, and the layer was put at the interface by hand. The potentials have no explicit long-range electrostatics. PET-MAD's energies favour large dipoles more than r²SCAN's do, so it probably exaggerates differences between layers. The slab's free faces can set its gap. The melt's height is fixed by an assumed volume for each oxide, which the added thickness mostly repeats.", "note": "This is one small glass. Its step scatters from glass to glass by 0.6 to 1.2 V, depending on the layer, so only the mean of many is a prediction. A state's shares are as the DFT code divides it among the atoms, and another division would give other shares.", "zero_of_the_shifts": "The blank only adds HfO₂ to HfO₂, which should shift nothing, yet its vacuum step lies 0.26 ± 0.05 V from that of the stack with no layer, for an unknown cause. So the zero of these shifts is unsure by about that much, and those from the blank were mostly more negative than the measured ones.", "threshold_shift_of_all_cells_V": {"mean": -1.33, "standard_error": 0.085, "cells": 128, "mean_from_the_stack_with_no_layer": -1.065}, "r2SCAN": {"vacuum_step_hafnia_less_silica_eV": -0.536, "slab_gap_eV": 4.182, "highest_filled_state_shares": {"O": 0.95, "Si": 0.0, "Hf": 0.04, "Ba": 0.0, "Ca": 0.0}, "lowest_empty_state_shares": {"O": 0.67, "Si": 0.18, "Hf": 0.02, "Ba": 0.11, "Ca": 0.01}, "threshold_shift_V": -1.322, "largest_force_left_eV_per_angstrom": 0.046, "dopants": {"Ba": {"effective_coordination_number": 5.8, "oxygen_bond_angstrom": 2.742, "share_of_its_oxygens_on_Si": 0.53, "share_of_its_oxygens_on_Hf": 0.6}, "Ca": {"effective_coordination_number": 5.61, "oxygen_bond_angstrom": 2.385, "share_of_its_oxygens_on_Si": 0.33, "share_of_its_oxygens_on_Hf": 0.92}}, "Si_O_Si_bridges": 42, "oxygens_on_one_Si": 12, "O_O_bonds": 0}, "structure_from_the_learned_potentials": {"cell_angstrom": [10.5, 10.5, 30.0], "elements": "O O Si O Si O O O O O Si Si O O O O O O O Si O O Si O O O O O Si O O O O Si O Si O Si O O Si O O O Si O O O Si O Si Si Si Si Si O O O O O O O O O Si Si Si Si O Si O Si Hf O O O Hf Hf O O O O O O Hf Hf O O O O O O O O O O O O O O O Hf Hf O O Hf Hf O O Hf Hf O O O Hf O O Hf Hf Hf O Hf O O O O O Hf O O Hf Hf O Hf O O O O Hf Hf O O Hf Hf Ba O O O Ba O Ca Ca Ba O O O O Ba Ba Ba", "tags": "0001001101111000001110110011010100000101011001001011111111001111100000001122122121212221211112212222221121111222212211221121211222112111121211121111111111111111", "positions_angstrom": [[3.497, 2.172, 6.47], [4.709, 10.22, 8.797], [0.591, 2.062, 8.832], [7.411, 2.523, 9.441], [2.102, 1.363, 6.48], [1.678, 7.81, 5.372], [0.628, 2.095, 10.416], [3.285, 10.274, 10.459], [9.574, 1.588, 8.488], [1.288, 1.58, 12.765], [7.001, 3.975, 9.888], [8.511, 5.849, 11.68], [5.928, 3.706, 11.138], [1.025, 2.388, 5.814], [9.637, 4.157, 6.563], [4.038, 8.484, 6.024], [7.383, 0.137, 8.439], [5.687, 0.768, 6.63], [9.203, 8.734, 15.576], [5.907, 2.313, 12.05], [9.585, 6.719, 10.827], [10.448, 8.305, 9.105], [4.16, 1.156, 9.981], [8.232, 4.639, 10.641], [1.365, 6.654, 7.752], [8.922, 6.267, 8.183], [7.773, 8.166, 9.688], [2.471, 7.958, 9.982], [2.509, 8.99, 6.13], [9.958, 1.695, 14.82], [2.26, 10.498, 5.605], [4.722, 3.149, 19.808], [4.19, 7.248, 8.4], [8.236, 1.189, 9.307], [9.948, 6.637, 5.837], [6.011, 10.142, 7.771], [7.526, 5.428, 6.143], [3.911, 8.861, 9.724], [5.747, 3.474, 6.544], [1.017, 10.24, 14.559], [4.978, 2.168, 7.084], [7.172, 9.389, 12.042], [1.669, 4.096, 11.942], [4.911, 2.234, 8.727], [9.001, 5.64, 6.691], [8.678, 0.482, 10.642], [5.216, 6.1, 6.504], [1.629, 1.094, 8.028], [1.722, 2.577, 11.502], [0.963, 3.523, 8.192], [10.161, 7.757, 16.462], [9.17, 7.35, 9.381], [8.102, 0.226, 12.094], [4.334, 3.951, 14.369], [6.783, 8.195, 10.986], [5.179, 8.274, 10.657], [5.123, 2.659, 13.432], [3.173, 2.315, 10.741], [6.573, 4.87, 8.597], [2.074, 9.091, 7.682], [9.432, 0.016, 12.954], [5.386, 1.13, 11.094], [9.149, 7.234, 17.643], [7.308, 1.592, 12.605], [0.174, 0.786, 13.666], [6.244, 4.941, 6.99], [4.938, 7.596, 7.032], [1.471, 7.997, 8.678], [6.199, 8.6, 7.304], [1.042, 6.544, 6.153], [1.518, 5.007, 5.87], [0.704, 3.779, 6.589], [1.386, 1.194, 19.223], [4.619, 10.421, 21.034], [6.38, 6.526, 22.813], [9.88, 4.003, 22.623], [6.375, 4.117, 20.569], [8.13, 5.41, 23.105], [8.126, 9.29, 24.559], [1.115, 1.182, 17.251], [6.38, 4.001, 22.621], [8.194, 5.226, 21.006], [2.88, 6.525, 22.814], [2.888, 3.376, 14.673], [4.629, 5.411, 23.105], [1.128, 0.163, 23.091], [8.133, 6.851, 24.625], [4.068, 1.726, 17.223], [9.879, 1.282, 22.805], [8.304, 4.612, 15.936], [7.967, 10.404, 20.77], [2.052, 2.932, 19.648], [7.84, 2.752, 20.5], [4.627, 9.29, 24.563], [4.63, 6.85, 24.628], [4.729, 5.365, 21.038], [6.377, 9.254, 22.609], [4.628, 4.037, 24.574], [9.88, 6.528, 22.803], [4.628, 1.595, 24.62], [9.88, 9.256, 22.607], [6.38, 8.0, 24.196], [6.216, 9.269, 20.543], [4.59, 7.994, 20.211], [2.88, 9.251, 22.609], [5.3, 6.849, 18.639], [9.764, 3.832, 20.441], [1.274, 10.488, 20.9], [9.955, 1.897, 19.537], [1.128, 5.411, 23.104], [9.88, 7.998, 24.19], [1.13, 4.037, 24.576], [1.129, 1.594, 24.622], [4.271, 8.234, 17.558], [2.88, 8.0, 24.196], [2.879, 1.277, 22.804], [9.576, 4.71, 18.739], [4.632, 10.309, 17.674], [9.88, 2.744, 24.203], [6.379, 2.743, 24.201], [6.76, 2.469, 17.958], [4.972, 3.358, 17.797], [8.128, 4.036, 24.577], [1.043, 5.054, 20.929], [2.878, 4.001, 22.62], [6.292, 10.359, 18.761], [3.655, 5.341, 18.487], [4.628, 0.161, 23.089], [1.125, 6.849, 24.625], [6.379, 1.278, 22.807], [8.109, 5.483, 17.616], [10.381, 0.055, 16.322], [8.129, 1.594, 24.624], [2.878, 9.138, 20.504], [2.893, 10.298, 18.837], [7.0, 7.77, 19.415], [1.779, 7.689, 19.811], [1.128, 9.289, 24.562], [2.979, 4.514, 20.314], [8.129, 0.164, 23.09], [8.691, 0.425, 17.381], [5.256, 3.985, 15.745], [7.988, 1.232, 19.167], [2.879, 2.743, 24.199], [3.597, 5.438, 11.028], [4.519, 5.268, 13.477], [0.634, 8.875, 17.219], [6.546, 6.806, 16.951], [0.389, 4.444, 14.534], [0.635, 6.594, 15.966], [7.405, 8.92, 17.065], [2.22, 7.196, 17.687], [3.358, 0.874, 14.703], [7.075, 6.77, 11.744], [6.381, 4.984, 18.705], [8.866, 5.433, 13.143], [5.569, 10.228, 15.959], [9.781, 7.739, 20.315], [7.393, 2.126, 15.468], [6.724, 6.275, 14.486]]}, "structure_after_r2SCAN": {"cell_angstrom": [10.5, 10.5, 30.0], "elements": "O O Si O Si O O O O O Si Si O O O O O O O Si O O Si O O O O O Si O O O O Si O Si O Si O O Si O O O Si O O O Si O Si Si Si Si Si O O O O O O O O O Si Si Si Si O Si O Si Hf O O O Hf Hf O O O O O O Hf Hf O O O O O O O O O O O O O O O Hf Hf O O Hf Hf O O Hf Hf O O O Hf O O Hf Hf Hf O Hf O O O O O Hf O O Hf Hf O Hf O O O O Hf Hf O O Hf Hf Ba O O O Ba O Ca Ca Ba O O O O Ba Ba Ba", "tags": "0001001101111000001110110011010100000101011001001011111111001111100000001122122121212221211112212222221121111222212211221121211222112111121211121111111111111111", "positions_angstrom": [[3.497, 2.172, 6.47], [4.709, 10.22, 8.797], [0.591, 2.062, 8.832], [7.415, 2.526, 9.428], [2.102, 1.363, 6.48], [1.678, 7.81, 5.372], [0.667, 2.113, 10.413], [3.328, 10.247, 10.483], [9.574, 1.588, 8.488], [1.37, 1.533, 12.76], [7.006, 3.972, 9.894], [8.55, 5.825, 11.686], [5.968, 3.68, 11.171], [1.025, 2.388, 5.814], [9.637, 4.157, 6.563], [4.038, 8.484, 6.024], [7.383, 0.137, 8.439], [5.687, 0.768, 6.63], [9.553, 8.585, 15.643], [5.966, 2.269, 12.073], [9.604, 6.708, 10.824], [10.448, 8.305, 9.105], [4.201, 1.133, 9.99], [8.25, 4.638, 10.623], [1.365, 6.654, 7.752], [8.922, 6.267, 8.183], [7.778, 8.144, 9.7], [2.479, 7.96, 9.973], [2.509, 8.99, 6.13], [10.174, 1.541, 14.897], [2.26, 10.498, 5.605], [5.151, 3.001, 19.916], [4.19, 7.248, 8.4], [8.236, 1.189, 9.307], [9.948, 6.637, 5.837], [6.011, 10.142, 7.771], [7.526, 5.428, 6.143], [3.929, 8.837, 9.738], [5.747, 3.474, 6.544], [1.214, 10.11, 14.484], [4.978, 2.168, 7.084], [7.232, 9.379, 12.052], [1.763, 4.043, 11.992], [4.911, 2.234, 8.727], [9.001, 5.64, 6.691], [8.708, 0.481, 10.634], [5.216, 6.1, 6.504], [1.629, 1.094, 8.028], [1.782, 2.535, 11.51], [0.963, 3.523, 8.192], [10.551, 7.607, 16.49], [9.178, 7.342, 9.387], [8.181, 0.205, 12.101], [4.501, 3.856, 14.475], [6.816, 8.173, 11.017], [5.211, 8.262, 10.673], [5.192, 2.584, 13.462], [3.217, 2.283, 10.729], [6.573, 4.87, 8.597], [2.074, 9.091, 7.682], [9.514, -0.007, 12.96], [5.449, 1.112, 11.08], [9.58, 7.066, 17.7], [7.382, 1.569, 12.61], [0.32, 0.675, 13.671], [6.244, 4.941, 6.99], [4.938, 7.596, 7.032], [1.471, 7.997, 8.678], [6.199, 8.6, 7.304], [1.042, 6.544, 6.153], [1.518, 5.007, 5.87], [0.704, 3.779, 6.589], [1.8, 1.038, 19.247], [5.041, 10.268, 21.104], [6.81, 6.356, 22.895], [10.31, 3.833, 22.706], [6.819, 3.979, 20.662], [8.56, 5.24, 23.188], [8.555, 9.12, 24.641], [1.54, 0.974, 17.239], [6.81, 3.831, 22.704], [8.621, 5.077, 21.083], [3.309, 6.355, 22.897], [3.05, 3.315, 14.826], [5.059, 5.241, 23.187], [1.558, -0.007, 23.173], [8.563, 6.681, 24.708], [4.47, 1.584, 17.341], [10.309, 1.112, 22.887], [8.624, 4.459, 15.982], [8.393, 10.248, 20.84], [2.519, 2.754, 19.661], [8.264, 2.595, 20.585], [5.057, 9.12, 24.645], [5.059, 6.68, 24.71], [5.162, 5.22, 21.108], [6.806, 9.084, 22.692], [5.058, 3.867, 24.656], [10.31, 6.358, 22.886], [5.057, 1.425, 24.702], [10.31, 9.086, 22.69], [6.81, 7.83, 24.278], [6.635, 9.114, 20.631], [5.002, 7.851, 20.289], [3.309, 9.081, 22.691], [5.7, 6.685, 18.748], [10.179, 3.669, 20.512], [1.711, 10.363, 20.951], [10.381, 1.75, 19.588], [1.558, 5.241, 23.186], [10.31, 7.828, 24.272], [1.56, 3.867, 24.658], [1.559, 1.424, 24.704], [4.702, 8.074, 17.635], [3.309, 7.83, 24.278], [3.308, 1.107, 22.886], [9.946, 4.532, 18.81], [5.054, 10.157, 17.76], [10.309, 2.574, 24.285], [6.809, 2.573, 24.284], [7.148, 2.319, 18.04], [5.356, 3.227, 17.916], [8.558, 3.866, 24.66], [1.466, 4.866, 21.0], [3.307, 3.831, 22.702], [6.712, 10.198, 18.837], [4.078, 5.178, 18.578], [5.057, -0.009, 23.172], [1.554, 6.679, 24.708], [6.809, 1.108, 22.889], [8.5, 5.327, 17.667], [10.712, -0.093, 16.347], [8.559, 1.424, 24.706], [3.288, 8.996, 20.577], [3.304, 10.13, 18.885], [7.42, 7.608, 19.5], [2.192, 7.555, 19.845], [1.558, 9.119, 24.644], [3.403, 4.334, 20.416], [8.559, -0.006, 23.172], [9.088, 0.256, 17.477], [5.498, 3.844, 15.799], [8.4, 1.083, 19.253], [3.309, 2.573, 24.282], [3.687, 5.427, 11.201], [4.652, 5.193, 13.604], [1.049, 8.728, 17.201], [6.949, 6.647, 17.042], [0.539, 4.336, 14.532], [1.004, 6.445, 15.955], [7.815, 8.74, 17.2], [2.625, 7.041, 17.718], [3.48, 0.839, 14.978], [7.115, 6.751, 11.78], [6.797, 4.824, 18.781], [8.951, 5.37, 13.125], [5.959, 10.132, 16.032], [10.195, 7.554, 20.4], [7.606, 1.893, 15.54], [6.91, 6.113, 14.601]]}, "run_times": ["melt and quench of 2 cells with the learned potential PET-MAD, 64 runs (160 atoms): 2,040 to 4,809 s each on 4 vCPUs (AMD EPYC, Intel Xeon).", "r²SCAN relaxation, 128 runs (160 atoms): 93 to 1,182 s each on 16 vCPUs (AMD EPYC, Intel Xeon).", "HSE06 single point, 4 runs (160 atoms): 399 to 710 s each on 16 vCPUs (AMD EPYC, Intel Xeon)."]}